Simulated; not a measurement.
{"formula": "PrFeGe3", "space_group": "I4mm", "property": "vacancy", "of": {"defect": "Fe vacancy", "charge": 0}, "method": {"name": "r²SCAN supercell, relaxed in a fixed cell", "program": "our DFT code", "known_error": "In 25 pure metals the vacancy's energy was 0.3 eV from the measured one on average and up to 1.1 eV off; no alloy or metallic compound was checked, and of magnetic compounds only two oxides, whose O vacancies were 0.3 and 0.9 eV too high."}, "notes": ["Those differ slightly, which adds to the error of any difference between the runs, and can by itself fail a check.", "It is in a ferromagnetic supercell of 50 atoms that repeats every 9.8 Å.", "The 4f electrons of Pr are held in the core, so their moments are left out, and their number can't change beside a vacancy.", "In the compound the chemical potential of Fe is at most its element's, and wherever it is lower, the vacancy costs less by as much.", "The remaining notes are on the crystal's structure and ground state.", "Pr is calculated as trivalent, with its 4f electrons held in the core, so their moment and levels are left out. Its PAW file is pslibrary's, regenerated with an added f projector that was set by agreement with VASP.", "r²SCAN puts the magnetic metals Cr, Fe and Co too low in energy beside many of their compounds, so one that has been made can seem unstable, most of all where that element is among its competing phases.", "r²SCAN can give a metal moments that are too large, or that the real one lacks, and can choose the wrong order."], "caution": "The crystal's structure or ground state is in some doubt; see the notes after the results.", "structure": {"cell": {"a": 4.368, "c": 9.894}, "sites": [["Pr", "2a", 0, 0, 0], ["Fe", "2a", 0, 0, 0.3301], ["Ge", "2a", 0, 0, 0.5616], ["Ge", "4b", 0, 0.5, 0.2413]], "relaxed_in": "r²SCAN", "starting_structure": "a calculated one from the Materials Project"}, "values": {"formation_energy_with_its_atom_put_in_its_element_eV": 1.05, "the_same_with_no_atom_moved_eV": 1.12, "element_as": "ferromagnetic bcc Fe (space group Im-3m)", "change_of_net_moment_without_4f_moments_muB": -1.4}, "ground_state": {"method": "r²SCAN", "program": "our DFT code", "energy_above_hull_meV_per_atom": 56, "magnetic_order_without_4f_moments": "ferromagnetic"}, "notes_on_the_results": {"notes": ["Relaxing moves the nearest atoms: 5 Ge by 0.07 Å inwards.", "A learned potential (PET-OMat) gave DFT its first guess, and found no other low minimum by pushing the atoms around this vacancy.", "The remaining notes are on the crystal's structure and ground state.", "Learned potentials relaxed some other structures of this formula and put them higher, and DFT didn't calculate them, so one may still be lower."]}, "run_times": {"this_property": ["The learned potential PET-OMat, relaxations of a supercell with a vacancy (49 atoms, 1 defect position): 24 s on 16 vCPUs (Intel Xeon).", "Our DFT code, r²SCAN relaxation in a fixed cell (49 atoms, 18 k-points, spin-polarised, 4 steps): 92 s on 16 vCPUs (AMD EPYC).", "Our DFT code, r²SCAN relaxation in a fixed cell (50 atoms, 18 k-points, spin-polarised, 5 steps): 7 s on one H100 GPU.", "Our DFT code, r²SCAN single point (5 atoms, 1,500 k-points, spin-polarised): 14 min on 4 vCPUs (Intel Xeon Platinum 8259CL).", "Our DFT code, r²SCAN single point, 2 runs (spin-polarised): 18 s (5 atoms, 180 k-points) and 2.9 min (49 atoms, 18 k-points) on 4 vCPUs.", "Our DFT code, r²SCAN single point (49 atoms, 150 k-points, spin-polarised): 24 s on one H100 GPU.", "Together these used 98 vCPU-minutes and 31 s of an H100.", "Its runs, timed or not, include those on the perfect crystal, but not any shared ones behind its element's energy."]}}